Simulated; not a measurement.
{"material": "amorphous Ti₆₀Ta₃₁Ba₉ oxide", "family": "optical oxide films and glasses", "design": {"base": "Ti", "second": "Ba", "second_percent": 9, "third": "Ta", "third_percent": 31, "fourth": null, "fourth_percent": 0}, "nominal_atomic_percent": {"Ba": 2.94, "O": 67.37, "Ta": 10.11, "Ti": 19.58}, "method": "One cell of this glass, which learned potentials quenched from the melt and DFT then relaxed. One cell's values scatter about the glass's. Springs kept the hot anions from pairing. So fast a quench leaves more disorder than a real glass has, and the composition may really crystallise or unmix. VASP then calculated the cells in r²SCAN+rVV10 at one k-point, without spin. A cell counts as relaxed if no force is over 0.15 eV/Å. A learned potential proposes how the ions follow a strain or a field, and directions in which it slides are pinned. That can leave one cell's modulus a fifth too high. The moduli are Voigt's averages, an upper bound. Neighbours are counted within 1.32 times the cation's usual distance to its three nearest anions, and their means are over the cations. The mean bond length averages each kind of bond's median. The formation energy is from the elements' crystals and molecules, whose runs had their own cutoff and k-meshes, with no correction. The electrons' responses are plain r²SCAN's. The spectrum is of independent electrons on a finer mesh, with the empty bands raised by HSE06's shift. Tauc's line is fitted where α is 30,000 to 200,000 per cm, and no gap is given where it ends well below the cells' lowest transitions. The index is at 633 nm, from ε∞ in a finite field, with that spectrum's dispersion.", "check_against_measurements": {"summary": "Against measurements on dense films and bulk glasses of oxides and oxynitrides, this method's mean error, and its root-mean-square error in a change, were: density 1% low and 5% (45 cases); Young's modulus 18% low and 21% (29 cases); index 1% high and 3% (34 cases); dielectric constant κ 3% low and 37% (76 cases); Tauc gap 13% low and 23% (31 cases, and 1 with no value). Over amorphous materials of all sorts, they were 1% high and 2% for 50 bond lengths, and 1% high and 13% for 53 coordination numbers. No formation energy or thermal conductivity was compared.", "properties": {"density": {"bar": "met", "least_change_taken_as_resolved": "12%"}, "Young's modulus": {"bar": "missed, with an error in a change of 21% (23% among films), against a bar of 11% and 64% for predicting no change", "least_change_taken_as_resolved": "26%"}, "refractive index": {"bar": "missed, with an error in a change of 4.1% among films, against a bar of 3.5% and 19% for predicting no change", "least_change_taken_as_resolved": "7%"}, "dielectric constant κ": {"bar": "missed, with an error in a change of 37% (45% among films), against a bar of 15% and 90% for predicting no change", "least_change_taken_as_resolved": "57%"}, "Tauc gap": {"bar": "missed, with an error in a change of 23%, against a bar of 9% and 39% for predicting no change", "least_change_taken_as_resolved": "26%"}, "mean bond length": {"bar": "missed, with an error in a change of 2.7% among films, against a bar of 2% and 22% for predicting no change", "least_change_taken_as_resolved": "4%"}, "mean coordination number": {"bar": "missed, with an error in a change of 13% (15% among films), against a bar of 10% and 69% for predicting no change", "least_change_taken_as_resolved": "17%"}}}, "atoms_in_the_cell": {"Ba": 3, "O": 68, "Ta": 10, "Ti": 20}, "density_g_per_cm3": 5.371, "youngs_modulus_gpa": 89.398, "mean_coordination": 5.848, "mean_bond_length_angstrom": 2.044, "formation_energy_ev_per_atom": -3.238, "static_dielectric_constant": 23.175, "refractive_index": 2.21, "tauc_gap_ev": 4.267, "bulk_modulus_gpa": 81.843, "shear_modulus_gpa": 33.916, "electronic_dielectric_constant": 4.642, "hse06_gap_between_levels_at_gamma_ev": 4.151, "failures": [], "structure_from_the_learned_potential": {"cubic_cell_side_angstrom": 10.988, "positions_angstrom": {"Ba": [[9.997, 7.737, 9.082], [6.019, 10.054, 10.052], [0.513, 1.366, 3.83]], "O": [[6.199, 1.546, 9.237], [6.687, 3.062, 0.532], [10.546, 5.152, 7.643], [5.755, 6.104, 7.708], [4.378, 10.343, 4.219], [9.971, 2.66, 7.579], [1.445, 6.816, 10.821], [6.99, 7.843, 0.128], [9.99, 6.279, 4.413], [0.035, 4.37, 1.272], [3.052, 9.035, 6.139], [5.92, 5.4, 1.109], [0.118, 1.677, 10.414], [9.03, 4.006, 9.797], [6.099, 2.903, 5.666], [3.778, 4.078, 3.078], [8.485, 4.282, 2.91], [4.075, 5.245, 5.628], [4.521, 10.575, 1.241], [3.171, 4.97, 0.954], [0.791, 4.056, 9.703], [3.965, 5.545, 9.684], [3.661, 8.239, 9.888], [10.896, 10.868, 7.746], [8.167, 6.296, 7.924], [7.798, 7.346, 5.514], [4.54, 3.32, 7.835], [10.857, 10.222, 10.159], [7.747, 7.232, 2.926], [8.7, 0.975, 9.377], [8.121, 1.536, 3.503], [7.615, 1.118, 6.754], [2.534, 0.011, 2.693], [1.896, 0.354, 5.801], [3.231, 7.923, 3.784], [2.248, 4.665, 7.382], [8.307, 10.23, 0.662], [4.335, 7.555, 1.293], [5.167, 9.019, 7.71], [5.756, 8.722, 2.843], [5.389, 7.949, 5.462], [4.607, 0.789, 6.796], [3.364, 6.96, 7.363], [0.259, 8.686, 5.6], [1.876, 2.446, 1.739], [1.171, 2.895, 6.137], [1.79, 6.268, 5.248], [2.393, 0.253, 10.709], [1.278, 8.432, 8.042], [8.298, 9.777, 3.682], [7.268, 3.465, 8.245], [8.976, 2.208, 0.753], [10.887, 8.554, 3.043], [1.186, 4.012, 3.889], [6.277, 5.346, 4.216], [4.216, 2.331, 0.599], [3.461, 2.828, 5.343], [5.97, 3.047, 2.899], [9.662, 0.404, 5.574], [6.702, 10.038, 5.506], [2.15, 8.877, 1.444], [2.553, 10.517, 8.184], [1.216, 6.347, 2.633], [7.729, 8.821, 8.197], [8.429, 4.524, 5.864], [10.403, 10.906, 1.834], [1.795, 1.972, 8.335], [9.963, 8.055, 0.787]], "Ta": [[4.122, 5.18, 7.882], [8.181, 5.531, 4.349], [4.876, 3.819, 1.467], [1.739, 4.274, 2.105], [0.778, 7.686, 1.408], [9.319, 9.454, 2.063], [4.748, 10.053, 6.016], [6.25, 7.182, 1.581], [6.801, 7.62, 7.195], [3.736, 9.441, 2.572]], "Ti": [[10.498, 3.427, 10.78], [7.799, 2.778, 2.182], [8.794, 4.632, 7.729], [9.754, 0.408, 10.921], [6.033, 2.255, 7.489], [3.097, 0.943, 1.176], [8.022, 0.442, 4.977], [7.593, 2.57, 9.961], [3.118, 8.601, 8.22], [9.371, 1.019, 7.507], [1.106, 9.791, 6.74], [2.232, 4.264, 5.424], [0.432, 7.271, 4.408], [3.304, 6.74, 10.914], [2.709, 1.645, 6.71], [5.141, 3.872, 4.573], [1.262, 0.398, 9.327], [6.908, 8.52, 4.267], [3.497, 7.154, 5.386], [0.711, 3.727, 7.917]]}}, "structure_relaxed_by_dft": {"cubic_cell_side_angstrom": 10.967, "positions_angstrom": {"Ba": [[10.002, 7.698, 9.047], [6.027, 10.064, 10.027], [0.498, 1.328, 3.834]], "O": [[6.181, 1.567, 9.203], [6.688, 3.028, 0.536], [10.522, 5.153, 7.659], [5.739, 6.111, 7.686], [4.38, 10.327, 4.214], [9.943, 2.656, 7.566], [1.462, 6.76, 10.777], [6.896, 7.839, 0.147], [9.998, 6.288, 4.407], [0.024, 4.388, 1.274], [3.045, 9.022, 6.163], [5.91, 5.365, 1.044], [0.116, 1.657, 10.397], [9.026, 3.982, 9.769], [6.085, 2.991, 5.66], [3.765, 4.086, 3.063], [8.474, 4.316, 2.867], [4.078, 5.265, 5.611], [4.509, 10.52, 1.252], [3.173, 4.904, 0.93], [0.813, 4.032, 9.705], [4.004, 5.496, 9.665], [3.682, 8.202, 9.901], [10.905, 10.873, 7.729], [8.141, 6.285, 7.882], [7.778, 7.337, 5.483], [4.482, 3.281, 7.809], [10.846, 10.19, 10.15], [7.811, 7.319, 2.874], [8.686, 0.976, 9.369], [8.145, 1.58, 3.537], [7.597, 1.145, 6.741], [2.508, 10.952, 2.709], [1.949, 0.38, 5.817], [3.1, 7.959, 3.832], [2.243, 4.658, 7.378], [8.274, 10.183, 0.632], [4.284, 7.467, 1.362], [5.151, 9.001, 7.713], [5.701, 8.653, 2.867], [5.364, 7.951, 5.468], [4.636, 0.819, 6.779], [3.336, 6.95, 7.372], [0.312, 8.705, 5.544], [1.852, 2.419, 1.729], [1.156, 2.902, 6.135], [1.783, 6.238, 5.258], [2.383, 0.242, 10.712], [1.274, 8.438, 8.03], [8.227, 9.807, 3.658], [7.243, 3.49, 8.226], [8.991, 2.195, 0.78], [10.829, 8.493, 2.996], [1.172, 3.985, 3.882], [6.269, 5.431, 4.106], [4.224, 2.279, 0.585], [3.453, 2.84, 5.314], [5.967, 3.063, 2.894], [9.632, 0.365, 5.583], [6.69, 10.004, 5.541], [2.128, 8.853, 1.412], [2.586, 10.495, 8.202], [1.253, 6.323, 2.614], [7.736, 8.823, 8.176], [8.42, 4.534, 5.815], [10.343, 10.812, 1.838], [1.79, 1.966, 8.324], [9.923, 7.982, 0.744]], "Ta": [[4.117, 5.162, 7.85], [8.192, 5.566, 4.311], [4.876, 3.791, 1.432], [1.733, 4.257, 2.103], [0.767, 7.641, 1.367], [9.226, 9.339, 2.042], [4.729, 10.051, 6.011], [6.225, 7.127, 1.609], [6.782, 7.631, 7.177], [3.701, 9.396, 2.575]], "Ti": [[10.487, 3.415, 10.772], [7.807, 2.783, 2.186], [8.769, 4.625, 7.69], [9.755, 0.383, 10.963], [6.015, 2.276, 7.458], [3.092, 0.923, 1.191], [8.002, 0.454, 4.984], [7.592, 2.561, 9.928], [3.126, 8.606, 8.246], [9.354, 1.009, 7.518], [1.138, 9.784, 6.725], [2.214, 4.255, 5.404], [0.477, 7.272, 4.376], [3.319, 6.679, 10.891], [2.752, 1.683, 6.718], [5.146, 3.935, 4.525], [1.252, 0.404, 9.328], [6.893, 8.529, 4.266], [3.47, 7.16, 5.419], [0.706, 3.719, 7.913]]}}, "run_times": ["melt and quench on the learned potential PET-MAD-S 1.6 (with VASP's single points, to correct its pressure), 6 runs (98 to 101 atoms): 6,879 to 9,375 s each on 4 vCPUs (AMD EPYC).", "r²SCAN+rVV10 relaxation in VASP, 6 runs (98 to 101 atoms): 857 to 4,050 s each on 16 vCPUs (AMD EPYC, Intel Xeon).", "r²SCAN response to a field in VASP, 4 runs (98 to 101 atoms): 2,697 to 3,599 s each on 16 vCPUs (AMD EPYC).", "r²SCAN+rVV10 force constants in VASP, 4 runs (98 to 101 atoms): 999 to 1,335 s each on 16 vCPUs (AMD EPYC, Intel Xeon).", "r²SCAN+rVV10 elastic constants in VASP, 6 runs (98 to 101 atoms): 926 to 1,793 s each on 16 vCPUs (AMD EPYC, Intel Xeon).", "HSE06 levels in VASP, 4 runs (98 to 101 atoms): 224 to 494 s each on 16 vCPUs (AMD EPYC, Intel Xeon).", "r²SCAN optical spectrum in VASP, 4 runs (98 to 101 atoms): 882 to 1,172 s each on 16 vCPUs (AMD EPYC, Intel Xeon)."]}